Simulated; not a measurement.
{"material": "amorphous SiO₂/largely crystalline HfO₂ with an oxide layer of 50% Ca and 50% Ga", "family": "dipole layers between amorphous silica and largely crystalline hafnia", "design": {"dopant": "Ca", "codopant": "Ga", "share": 50}, "added_cations_1e14_per_cm2": {"Ca": 3.63, "Ga": 3.63}, "method": "Learned potentials made this structure. NEP89 quenched the two films, and PET-MAD relaxed them, and then, with every mass set to 25 u, melted the middle of the stack at 5000 K, held it at 3200 K for 4.5 ps, cooled it to 1400 K in 9 ps and then to 100 K, and relaxed it. r²SCAN at 500 eV (PAW, Γ point, dipole correction) then relaxed it for up to 12 steps, towards 0.12 eV/Å. Atoms tagged 0 stayed where the potentials put them, and those tagged 2 moved as one body. The undoped stacks' and crystalline oxides' values were calculated beforehand in the DFT code, with the same PAW files. A threshold shift is the vacuum step of a blank, which is the same stack with a layer of HfO₂, less this stack's.", "check_against_measurements": "This method missed its check: for six elements, differences between mean shifts were 0.32 V off, where 0.25 was allowed and predicting no change gives 0.44. That supports a large change's direction, and not its size. The other quantities are unchecked. No measured shift was compared for Ca. No measured shift was compared for Ga.", "limits": "There is no silicon channel, gate metal or fixed charge, and the layer was put at the interface by hand. The potentials have no explicit long-range electrostatics. PET-MAD's energies favour large dipoles more than r²SCAN's do, so it probably exaggerates differences between layers. The slab's free faces can set its gap. The melt's height is fixed by an assumed volume for each oxide, which the added thickness mostly repeats.", "note": "This is one small glass. Its step scatters from glass to glass by 0.6 to 1.2 V, depending on the layer, so only the mean of many is a prediction. A state's shares are as the DFT code divides it among the atoms, and another division would give other shares.", "zero_of_the_shifts": "The blank only adds HfO₂ to HfO₂, which should shift nothing, yet its vacuum step lies 0.26 ± 0.05 V from that of the stack with no layer, for an unknown cause. So the zero of these shifts is unsure by about that much, and those from the blank were mostly more negative than the measured ones.", "threshold_shift_of_all_cells_V": {"mean": -0.454, "standard_error": 0.081, "cells": 127, "mean_from_the_stack_with_no_layer": -0.193}, "r2SCAN": {"vacuum_step_hafnia_less_silica_eV": -0.072, "slab_gap_eV": 3.629, "highest_filled_state_shares": {"O": 0.94, "Si": 0.0, "Hf": 0.03, "Ga": 0.02, "Ca": 0.01}, "lowest_empty_state_shares": {"O": 0.64, "Si": 0.17, "Hf": 0.06, "Ga": 0.09, "Ca": 0.05}, "threshold_shift_V": -0.812, "largest_force_left_eV_per_angstrom": 0.109, "dopants": {"Ca": {"effective_coordination_number": 4.64, "oxygen_bond_angstrom": 2.386, "share_of_its_oxygens_on_Si": 0.35, "share_of_its_oxygens_on_Hf": 0.8}, "Ga": {"effective_coordination_number": 3.86, "oxygen_bond_angstrom": 1.84, "share_of_its_oxygens_on_Si": 0.4, "share_of_its_oxygens_on_Hf": 0.67}}, "Si_O_Si_bridges": 43, "oxygens_on_one_Si": 10, "O_O_bonds": 0}, "structure_from_the_learned_potentials": {"cell_angstrom": [10.5, 10.5, 29.0], "elements": "O Si O O O O Si O O O Si O O Si O O Si Si Si O O Si O O O Si Si O Si O O O Si O O Si Si O O Si O Si O Si O O O O Si Si O O Si O O Si O O Si O O O O O O O Si O O O Si O O O Hf O O O O O Hf O O Hf O O Hf O O O Hf O O O Hf O O O Hf O Hf O O O O O O O O O O O Hf O O Hf Hf Hf O O Hf O O Hf Hf Hf Hf Hf Hf Hf O O O Hf Hf Hf O O O O O O Hf O Ga O O Ga O O O Ca O Ga O O O O Ca Ga Ca Ca", "tags": "010010001011001101110100101100110100100110001000000100100001011101101111112212221112112212212112212111222112122222112122222121222111111121111212111111111111111111", "positions_angstrom": [[7.891, 5.193, 6.564], [9.255, 1.703, 10.64], [6.822, 0.282, 8.294], [1.609, 0.13, 8.244], [1.74, 2.052, 10.464], [0.536, 1.276, 6.123], [8.693, 3.921, 7.228], [8.406, 7.182, 8.265], [4.576, 8.614, 12.177], [0.491, 7.145, 8.158], [8.987, 4.628, 10.334], [7.757, 1.8, 10.099], [2.058, 3.404, 5.614], [9.74, 7.282, 9.204], [9.824, 6.043, 10.296], [7.166, 9.179, 10.257], [4.563, 2.6, 8.503], [3.075, 8.041, 11.751], [0.983, 8.754, 16.371], [7.474, 4.899, 10.709], [5.439, 8.671, 7.997], [8.589, 9.277, 11.033], [3.94, 5.146, 5.476], [1.858, 6.798, 5.885], [2.571, 4.768, 9.894], [4.308, 0.776, 6.174], [6.08, 5.293, 11.364], [2.187, 7.352, 12.9], [6.03, 9.64, 9.148], [7.02, 7.79, 6.091], [7.534, 7.46, 14.585], [4.621, 0.907, 12.443], [7.302, 1.797, 8.56], [9.738, 8.672, 10.039], [4.41, 7.724, 5.73], [0.564, 7.515, 6.561], [7.874, 6.974, 13.082], [9.622, 7.086, 5.934], [4.414, 2.258, 5.425], [2.745, 3.334, 10.65], [2.571, 9.655, 11.546], [1.221, 1.483, 9.047], [6.127, 2.892, 8.6], [3.434, 6.524, 6.211], [5.641, 4.054, 12.276], [3.928, 3.719, 7.548], [5.436, 10.142, 5.817], [4.317, 1.161, 7.766], [8.194, 6.815, 6.685], [3.628, 3.622, 5.959], [8.135, 2.38, 7.276], [10.178, 8.928, 15.386], [0.884, 2.815, 6.543], [3.536, 6.479, 7.821], [10.145, 1.278, 9.362], [1.424, 10.497, 6.623], [8.848, 4.271, 8.789], [2.868, 0.084, 5.886], [5.616, 8.594, 6.38], [9.595, 3.263, 11.076], [0.703, 9.109, 6.304], [6.47, 6.56, 12.333], [2.903, 3.374, 12.259], [4.81, 10.194, 10.065], [10.112, 3.799, 6.455], [4.088, 2.673, 10.026], [3.561, 6.035, 9.447], [1.507, 2.741, 8.06], [5.021, 5.697, 10.147], [8.558, 8.332, 12.359], [4.218, 10.136, 11.578], [3.006, 7.301, 10.317], [1.374, 10.155, 17.129], [4.953, 7.05, 18.195], [10.088, 0.69, 22.045], [8.34, 10.073, 21.758], [8.611, 10.418, 17.058], [6.588, 9.751, 23.57], [8.339, 7.35, 21.566], [8.335, 2.1, 21.559], [10.09, 5.646, 17.06], [10.103, 3.744, 20.204], [4.042, 2.735, 14.551], [4.837, 8.604, 23.147], [10.077, 0.088, 19.882], [8.688, 7.246, 17.285], [1.336, 8.606, 23.151], [1.336, 4.827, 21.761], [1.777, 0.644, 14.268], [4.837, 10.074, 21.756], [8.336, 3.351, 23.145], [4.576, 1.914, 17.074], [8.338, 4.825, 21.759], [4.559, 10.238, 18.279], [8.208, 6.976, 19.345], [3.088, 2.059, 23.514], [3.092, 7.31, 23.523], [1.009, 1.996, 18.455], [6.587, 5.939, 22.05], [3.035, 1.056, 19.957], [1.926, 2.537, 14.067], [0.81, 7.506, 17.418], [4.835, 4.826, 21.759], [6.584, 7.311, 23.518], [6.586, 2.059, 23.512], [3.048, 5.82, 19.947], [3.488, 3.555, 18.737], [4.833, 7.351, 21.563], [7.328, 8.788, 19.016], [4.835, 2.1, 21.559], [10.084, 2.058, 23.518], [1.336, 10.075, 21.758], [3.087, 0.69, 22.044], [1.334, 7.353, 21.568], [10.101, 6.688, 19.914], [8.174, 3.571, 19.655], [8.338, 8.603, 23.149], [3.749, 3.612, 16.43], [3.086, 9.752, 23.571], [1.334, 2.102, 21.561], [4.836, 3.351, 23.144], [10.089, 9.75, 23.574], [10.084, 7.308, 23.527], [1.524, 6.998, 19.366], [10.086, 5.941, 22.052], [1.436, 3.486, 19.589], [1.335, 3.353, 23.147], [6.589, 0.688, 22.043], [3.086, 5.941, 22.051], [8.265, 0.219, 19.0], [6.671, 5.896, 19.98], [1.067, 5.04, 18.262], [6.556, 0.804, 19.88], [4.813, 1.709, 19.095], [1.478, 0.077, 19.152], [4.914, 5.156, 19.056], [6.586, 4.499, 23.572], [6.087, 3.415, 19.424], [1.827, 3.048, 15.976], [2.262, 8.407, 15.39], [5.259, 4.742, 17.127], [10.086, 4.498, 23.575], [8.133, 8.71, 16.12], [3.085, 4.499, 23.574], [2.212, 6.629, 14.682], [2.216, 8.777, 19.367], [9.168, 0.277, 11.548], [9.904, 4.736, 14.23], [8.572, 2.131, 18.421], [8.578, 5.092, 18.421], [0.181, 3.25, 13.601], [0.855, 9.411, 13.39], [0.525, 6.001, 15.109], [4.638, 2.71, 12.822], [3.516, 5.56, 15.267], [8.886, 5.72, 13.085], [9.376, 4.171, 15.94], [6.144, 8.808, 16.411], [10.153, 2.041, 16.67], [5.551, 8.757, 18.247], [5.446, 6.603, 15.927], [3.681, 0.052, 16.158]]}, "structure_after_r2SCAN": {"cell_angstrom": [10.5, 10.5, 29.0], "elements": "O Si O O O O Si O O O Si O O Si O O Si Si Si O O Si O O O Si Si O Si O O O Si O O Si Si O O Si O Si O Si O O O O Si Si O O Si O O Si O O Si O O O O O O O Si O O O Si O O O Hf O O O O O Hf O O Hf O O Hf O O O Hf O O O Hf O O O Hf O Hf O O O O O O O O O O O Hf O O Hf Hf Hf O O Hf O O Hf Hf Hf Hf Hf Hf Hf O O O Hf Hf Hf O O O O O O Hf O Ga O O Ga O O O Ca O Ga O O O O Ca Ga Ca Ca", "tags": "010010001011001101110100101100110100100110001000000100100001011101101111112212221112112212212112212111222112122222112122222121222111111121111212111111111111111111", "positions_angstrom": [[7.891, 5.193, 6.564], [9.262, 1.747, 10.611], [6.822, 0.282, 8.294], [1.609, 0.13, 8.244], [1.706, 2.108, 10.452], [0.536, 1.276, 6.123], [8.693, 3.921, 7.228], [8.406, 7.182, 8.265], [4.373, 8.8, 12.237], [0.491, 7.145, 8.158], [8.934, 4.655, 10.334], [7.756, 1.806, 10.096], [2.058, 3.404, 5.614], [9.74, 7.282, 9.204], [9.785, 6.061, 10.305], [7.192, 9.182, 10.21], [4.563, 2.6, 8.503], [2.904, 8.265, 11.658], [0.682, 9.333, 16.181], [7.418, 4.906, 10.706], [5.439, 8.671, 7.997], [8.604, 9.328, 10.984], [3.94, 5.146, 5.476], [1.858, 6.798, 5.885], [2.507, 4.848, 9.815], [4.308, 0.776, 6.174], [6.028, 5.414, 11.322], [1.875, 7.698, 12.745], [6.03, 9.64, 9.148], [7.02, 7.79, 6.091], [7.197, 7.854, 14.459], [4.539, 1.094, 12.391], [7.302, 1.797, 8.56], [9.754, 8.691, 10.012], [4.41, 7.724, 5.73], [0.564, 7.515, 6.561], [7.659, 7.222, 13.048], [9.622, 7.086, 5.934], [4.414, 2.258, 5.425], [2.685, 3.424, 10.58], [2.507, 9.883, 11.32], [1.221, 1.483, 9.047], [6.127, 2.892, 8.6], [3.434, 6.524, 6.211], [5.528, 4.253, 12.298], [3.928, 3.719, 7.548], [5.436, 10.142, 5.817], [4.317, 1.161, 7.766], [8.194, 6.815, 6.685], [3.628, 3.622, 5.959], [8.135, 2.38, 7.276], [9.88, 9.487, 15.178], [0.884, 2.815, 6.543], [3.536, 6.479, 7.821], [10.132, 1.312, 9.32], [1.424, 10.497, 6.623], [8.848, 4.271, 8.789], [2.868, 0.084, 5.886], [5.616, 8.594, 6.38], [9.576, 3.296, 11.06], [0.703, 9.109, 6.304], [6.361, 6.791, 12.136], [2.796, 3.581, 12.175], [4.861, 10.254, 10.08], [10.112, 3.799, 6.455], [4.038, 2.737, 10.003], [3.522, 6.108, 9.441], [1.507, 2.741, 8.06], [4.984, 5.741, 10.077], [8.517, 8.475, 12.341], [4.144, 10.305, 11.545], [2.989, 7.397, 10.293], [1.062, 10.745, 16.916], [4.59, 7.715, 17.952], [9.753, 1.398, 21.856], [8.005, 10.782, 21.569], [8.326, 10.972, 16.874], [6.253, 10.46, 23.38], [8.004, 8.058, 21.376], [8.0, 2.808, 21.369], [9.747, 6.241, 16.98], [9.777, 4.359, 20.0], [3.851, 3.008, 14.504], [4.502, 9.312, 22.958], [9.759, 0.707, 19.675], [8.341, 7.885, 17.119], [1.001, 9.314, 22.961], [1.001, 5.535, 21.571], [1.641, 1.035, 14.04], [4.502, 10.782, 21.566], [8.002, 4.059, 22.955], [4.493, 2.562, 16.962], [8.003, 5.533, 21.569], [4.229, 10.886, 18.126], [7.862, 7.636, 19.176], [2.753, 2.767, 23.325], [2.757, 8.018, 23.334], [0.67, 2.61, 18.277], [6.252, 6.647, 21.86], [2.688, 1.744, 19.764], [1.731, 2.924, 13.969], [0.463, 8.114, 17.248], [4.5, 5.534, 21.57], [6.249, 8.019, 23.328], [6.251, 2.767, 23.323], [2.742, 6.486, 19.76], [3.169, 4.202, 18.488], [4.498, 8.059, 21.374], [6.966, 9.442, 18.835], [4.5, 2.808, 21.369], [9.748, 2.766, 23.328], [1.002, 10.783, 21.568], [2.752, 1.398, 21.854], [0.999, 8.061, 21.379], [9.765, 7.346, 19.718], [7.848, 4.149, 19.472], [8.004, 9.311, 22.96], [3.526, 4.174, 16.326], [2.751, 10.46, 23.381], [0.998, 2.81, 21.371], [4.501, 4.059, 22.955], [9.754, 10.458, 23.384], [9.749, 8.016, 23.337], [1.198, 7.637, 19.193], [9.752, 6.649, 21.863], [1.111, 4.075, 19.427], [1.0, 4.061, 22.957], [6.254, 1.396, 21.853], [2.751, 6.649, 21.862], [7.949, 0.826, 18.806], [6.286, 6.637, 19.794], [0.755, 5.671, 18.128], [6.262, 1.481, 19.704], [4.526, 2.356, 18.966], [1.17, 0.697, 18.947], [4.59, 5.837, 18.87], [6.251, 5.207, 23.383], [5.76, 4.107, 19.289], [1.652, 3.447, 15.861], [1.938, 8.884, 15.204], [4.987, 5.396, 16.956], [9.751, 5.206, 23.385], [7.827, 9.292, 15.898], [2.75, 5.207, 23.385], [1.888, 7.085, 14.57], [1.908, 9.408, 19.152], [9.227, 0.322, 11.512], [9.7, 5.084, 14.246], [8.239, 2.726, 18.221], [8.217, 5.738, 18.297], [-0.073, 3.573, 13.62], [0.655, 9.804, 13.219], [0.216, 6.48, 15.008], [4.508, 2.9, 12.819], [3.222, 6.005, 15.063], [8.582, 5.921, 13.114], [9.131, 4.656, 15.948], [5.836, 9.483, 16.185], [9.843, 2.538, 16.494], [5.217, 9.406, 18.046], [5.094, 7.228, 15.731], [3.561, 0.741, 15.959]]}, "run_times": ["melt and quench of 2 cells with the learned potential PET-MAD, 64 runs (162 atoms): 1,924 to 5,153 s each on 4 vCPUs (AMD EPYC, Intel Xeon).", "r²SCAN relaxation, 127 runs (162 atoms): 104 to 951 s each on 16 vCPUs (AMD EPYC, Intel Xeon).", "HSE06 single point, 4 runs (162 atoms): 453 to 1,264 s each on 16 vCPUs (AMD EPYC, Intel Xeon)."]}